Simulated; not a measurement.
{"formula": "Ba8SnGe2", "space_group": "C2/m", "property": "magnetic ground state among collinear orders", "method": {"name": "r²SCAN", "program": "dft", "known_error": "On metals with no moment on V to Ni or in an f shell in our tests, it told rightly whether a magnet has a net moment or is an antiferromagnet in 4 of 7, gave moments to 7 of 18 that have no magnetic order, and made weak magnets' moments several times too large. Its competing phases and elements may have used any of our builds. Put on one zero, their energies agreed within 0.13 meV per atom in nine of ten, but about one magnetic run in fifty ended in another state."}, "notes": ["The moments are spins alone, and a site's is that within a sphere whose radius is about 0.4 of its atom's shortest bond.", "A label such as Ba1 counts that element's sites, in the structure's order.", "The values with spin–orbit coupling rest on a further run, with no atom moved and the spins started along c. All the others leave it out."], "caution": "Some of these results are doubtful; see the notes after them.", "values": {"magnetic_order": "antiferromagnetic", "kind_of_order_is_decided_in_this_method": true, "net_moment_μB_per_formula_unit": 0.0, "site_moments_μB": {"Ba1": [0.23, -0.23], "Ba3": [0.05, -0.05], "Ba4": [0.12, -0.12], "Sn": [0.08, -0.08]}, "with_spin_orbit": {"sizes_of_spin_moments_μB": {"Ba": {"from": 0.03, "to": 0.24}}}, "without_it_on_the_same_k_points": {"sizes_of_spin_moments_μB": {"Ba": {"from": 0.0, "to": 0.13}}}, "list_of_orders": [{"order": "the ground state's order (spins opposed in none of the Ba1–Ba1 pairs at 5.73 Å, all at 7.28 Å and none at 7.31 Å)", "energy_meV_per_magnetic_atom": -7.8}, {"order": "parallel spins (0.2 μB on only half of the Ba)", "energy_meV_per_magnetic_atom": -4.0}, {"order": "spins opposed in none of the Ba1–Ba1 pairs at 5.73 Å, all at 7.28 Å and all at 7.31 Å", "energy_meV_per_magnetic_atom": -2.5}, {"order": "spins opposed in all of the Ba1–Ba1 pairs at 5.73 Å, half at 7.28 Å and none at 7.31 Å", "energy_meV_per_magnetic_atom": -2.2}, {"order": "parallel spins", "energy_meV_per_magnetic_atom": 0}]}, "structure": {"cell": {"a": 21.343, "b": 5.752, "c": 8.117, "beta": 102.49}, "sites": [["Ba", "4i", 0.0915, 0, 0.436], ["Ba", "4i", 0.1686, 0, 0.9572], ["Ba", "4i", 0.2918, 0, 0.669], ["Ba", "4i", 0.4588, 0, 0.207], ["Sn", "2a", 0, 0, 0], ["Ge", "4i", 0.3032, 0, 0.2734]], "relaxed_in": "r²SCAN", "starting_structure": "a calculated one from the Alexandria database"}, "ground_state": {"method": "r²SCAN", "program": "dft", "energy_above_hull_meV_per_atom": 87}, "notes_on_the_results": {"notes": ["By their coarse meshes of k-points, the list's energies can be several meV off.", "Spins are parallel out to 7.15 Å, and opposed in all of the Ba1–Ba1 pairs at 7.22 Å and in none at 7.31 Å. The spins form alternating (101) layers, 1.2 Å apart. DFT often gives a metal weak moments that the real one lacks, so this one's may not be real.", "This is the lowest state found from 13 collinear starts. The list's distances and energies, per magnetic atom, are from rougher runs with fewer k-points, on the structure relaxed from parallel spins. With the full k-points, this state lies 4.5 meV per magnetic atom below parallel spins. The list leaves out further states, from −1.5 up. The atoms that count as magnetic here are half of the Ba."]}}